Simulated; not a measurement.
{"formula": "Pd8AuSn6", "space_group": "R-3", "property": "plasma frequency and Fermi velocity", "method": {"name": "r²SCAN", "program": "The DFT code and BoltzTraP2 26.3.1", "known_error": "In our tests on 28 metals, its plasma frequencies missed the measured ones by 13% in the median and were mostly too high, most of all in the magnets Fe and FeSn, at 1.7 and 2.6 times the measured."}, "notes": ["BoltzTraP2 interpolated the bands from 8455 irreducible k-points. The sums over the Fermi surface are at 300 K, without spin–orbit coupling. The plasma frequency is Drude's, unscreened. All electrons are taken to have one mean free path λ, which isn't calculated. Correlations that make electrons heavier are left out."], "values": {"plasma_frequency_eV": 5.37, "rms_fermi_velocity_1e5_m_per_s": 7.51, "resistivity_times_mean_free_path_1e-16_ohm_m2": 13.5, "lowest_plasma_frequency_eV": 5.09, "highest_plasma_frequency_eV": 5.9, "resistivity_times_mean_free_path_along_best_axis_1e-16_ohm_m2": 11.9, "resistivity_times_mean_free_path_along_worst_axis_1e-16_ohm_m2": 14.5}, "structure": {"cell": {"a": 7.81, "c": 16.454}, "sites": [["Pd", "6c", 0, 0, 0.3239], ["Pd", "18f", 0.0026, 0.3482, 0.7308], ["Au", "3a", 0, 0, 0], ["Sn", "18f", 0.0081, 0.3217, 0.2294]], "relaxed_in": "r²SCAN", "starting_structure": "a calculated one from the Alexandria database"}, "ground_state": {"method": "r²SCAN", "program": "dft", "energy_above_hull_meV_per_atom": 75, "magnetic_order": "none"}, "notes_on_the_results": {"notes": ["The plasma frequency is 5.09 eV in the ab plane and 5.90 along c, with a root mean square of 5.37. On their own k-mesh, these sums have 0.38 states per eV and atom at the Fermi level.", "The resistivity times λ is 14.5 × 10⁻¹⁶ Ω m² in the ab plane and 11.9 along c, with a harmonic mean of 13.5."]}, "run_times": {"this_property": ["r²SCAN single point with band energies, 25 runs (15 atoms, 162 k-points): from 12 s (bands at 56 k-points) to 97 s (bands at 768 k-points) on 16 vCPUs (Intel Xeon), summing to 29 min.", "BoltzTraP2, band interpolation and Boltzmann transport, 5 runs (15 atoms, 6 bands): from 6 s (56 irreducible k-points) to 64 s (2,940 irreducible k-points) on 4 vCPUs (Intel Xeon), summing to 1.8 min.", "BoltzTraP2, band interpolation and Boltzmann transport (15 atoms, 6 bands, 8,455 irreducible k-points): 4.0 min on 32 vCPUs (Intel Xeon).", "Together these used 9.9 vCPU-hours."]}}